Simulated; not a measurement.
{"material": "amorphous SiO₂/largely crystalline HfO₂ with an oxide layer of 75% Ho and 25% Nb", "family": "dipole layers between amorphous silica and largely crystalline hafnia", "design": {"dopant": "Nb", "codopant": "Ho", "share": 75}, "added_cations_1e14_per_cm2": {"Ho": 5.44, "Nb": 1.81}, "method": "Learned potentials made this structure. NEP89 quenched the two films, and PET-MAD relaxed them, and then, with every mass set to 25 u, melted the middle of the stack at 5000 K, held it at 3200 K for 4.5 ps, cooled it to 1400 K in 9 ps and then to 100 K, and relaxed it. r²SCAN in our DFT code at 500 eV (PAW, Γ point, dipole correction) then relaxed it for up to 12 steps, towards 0.12 eV/Å. Atoms tagged 0 stayed where the potentials put them, and those tagged 2 moved as one body. The undoped stacks' and crystalline oxides' values were calculated beforehand in our DFT code, with the same PAW files. A threshold shift is the vacuum step of a blank, which is the same stack with a layer of HfO₂, less this stack's. The learned potential is poor for open 4f shells, so it melted Y in place of Ho, and only the DFT relaxation tells the two apart. There Ho is trivalent, with its 4f electrons held in the core, so their levels are left out of the gap.", "check_against_measurements": "This method missed its check: for six elements, differences between mean shifts were 0.32 V off, where 0.25 was allowed and predicting no change gives 0.44. That supports a large change's direction, and not its size. The other quantities are unchecked. No measured shift was compared for Ho. No measured shift was compared for Nb.", "limits": "There is no silicon channel, gate metal or fixed charge, and the layer was put at the interface by hand. The potentials have no explicit long-range electrostatics. PET-MAD's energies favour large dipoles more than r²SCAN's do, so it probably exaggerates differences between layers. The slab's free faces can set its gap. The melt's height is fixed by an assumed volume for each oxide, which the added thickness mostly repeats.", "note": "This is one small glass. Its step scatters from glass to glass by 0.6 to 1.2 V, depending on the layer, so only the mean of many is a prediction. A state's shares are as our DFT code divides it among the atoms, and another division would give other shares.", "caution": "Some of these results are doubtful; see the notes after them.", "zero_of_the_shifts": "The blank only adds HfO₂ to HfO₂, which should shift nothing, yet its vacuum step lies 0.26 ± 0.05 V from that of the stack with no layer, for an unknown cause. So the zero of these shifts is unsure by about that much, and those from the blank were mostly more negative than the measured ones.", "threshold_shift_of_all_cells_V": {"mean": -0.393, "standard_error": 0.077, "cells": 127, "mean_from_the_stack_with_no_layer": -0.137}, "r2SCAN": {"vacuum_step_hafnia_less_silica_eV": -0.497, "slab_gap_eV": 3.702, "highest_filled_state_shares": {"O": 0.96, "Si": 0.0, "Hf": 0.04, "Ho": 0.0, "Nb": 0.0}, "lowest_empty_state_shares": {"O": 0.36, "Si": 0.0, "Hf": 0.06, "Ho": 0.05, "Nb": 0.53}, "threshold_shift_V": -1.179, "largest_force_left_eV_per_angstrom": 0.12, "dopants": {"Ho": {"effective_coordination_number": 5.3, "oxygen_bond_angstrom": 2.241, "share_of_its_oxygens_on_Si": 0.32, "share_of_its_oxygens_on_Hf": 0.52}, "Nb": {"effective_coordination_number": 4.49, "oxygen_bond_angstrom": 1.901, "share_of_its_oxygens_on_Si": 0.3, "share_of_its_oxygens_on_Hf": 0.3}}, "Si_O_Si_bridges": 43, "oxygens_on_one_Si": 10, "O_O_bonds": 0}, "structure_from_the_learned_potentials": {"cell_angstrom": [10.5, 10.5, 29.0], "elements": "O O O O Si O O Si Si Si O O Si O O O O Si Si O O O O O Si Si O Si O O O O O Si Si Si O Si Si Si Si O O O O O O Si O O O O O O O O O O Si Si Si O O Si O O Si O O O Si O O O Hf O O Hf O O O Hf O O Hf O Hf Hf O O O O Hf Hf Hf O O O Hf Hf O O O O O O O Hf Hf Hf Hf O O Hf Hf O O O O Hf O O Hf Hf O Hf O Hf O O O Hf O O O O O O Hf O O O O O O Ho Ho O O Ho Nb Nb O O Ho O O O O O O Ho O O Ho O", "tags": "0100101111100111011011101001101010000000011100100110101000010000011011102121121212222122211211122112222222111111122211111211211212121212222212111111111111111111111111", "positions_angstrom": [[6.782, 2.084, 7.34], [8.891, 4.967, 13.67], [2.41, 1.189, 8.138], [6.141, 0.869, 5.101], [4.03, 10.136, 12.231], [6.708, 7.78, 6.369], [7.246, 7.082, 10.285], [9.102, 10.291, 11.25], [9.87, 5.048, 9.578], [9.536, 8.834, 13.711], [2.099, 3.668, 12.216], [4.824, 8.987, 5.222], [7.979, 6.825, 6.787], [6.695, 2.851, 11.683], [5.356, 5.436, 9.798], [0.507, 4.085, 10.225], [10.348, 5.186, 8.022], [2.479, 0.496, 9.652], [8.677, 7.56, 9.715], [9.706, 1.882, 7.743], [3.672, 0.048, 10.672], [7.943, 8.886, 13.956], [9.9, 6.578, 10.157], [5.014, 4.557, 7.538], [6.455, 1.316, 11.316], [10.426, 5.354, 6.407], [1.465, 5.712, 5.955], [2.302, 4.368, 13.674], [1.98, 9.476, 9.25], [2.702, 5.34, 8.233], [6.573, 5.401, 12.088], [10.083, 3.88, 5.85], [7.478, 4.345, 17.89], [9.359, 0.531, 8.577], [7.016, 2.098, 5.728], [4.957, 0.007, 5.829], [5.346, 5.989, 5.279], [6.513, 0.741, 8.197], [1.21, 9.049, 7.861], [5.143, 7.518, 5.889], [9.977, 2.309, 6.196], [8.225, 4.688, 9.911], [8.911, 8.982, 10.36], [9.45, 4.053, 16.28], [9.336, 6.486, 5.912], [7.905, 10.429, 8.216], [5.403, 0.677, 12.434], [2.366, 6.455, 7.106], [0.948, 1.643, 5.862], [7.705, 0.38, 11.825], [6.131, 1.1, 9.743], [7.331, 5.355, 6.976], [10.306, 9.328, 15.037], [8.602, 1.874, 5.388], [1.767, 1.737, 10.455], [1.222, 7.476, 7.651], [6.362, 3.542, 5.327], [3.753, 7.246, 6.752], [2.174, 0.802, 6.542], [6.857, 5.523, 10.472], [5.979, 4.816, 6.257], [10.334, 9.829, 8.136], [5.356, 10.391, 7.426], [4.13, 4.898, 8.854], [1.809, 9.721, 6.513], [7.816, 2.183, 14.055], [1.946, 3.352, 10.64], [3.577, 0.885, 5.721], [9.572, 0.893, 10.149], [3.355, 3.801, 9.88], [10.049, 5.961, 14.263], [8.545, 7.534, 8.107], [7.626, 5.631, 22.073], [9.414, 7.066, 20.285], [2.374, 6.75, 22.37], [2.357, 6.974, 20.233], [0.939, 5.167, 14.125], [9.376, 1.498, 22.371], [9.396, 9.541, 19.925], [7.624, 8.157, 21.881], [9.403, 4.308, 19.578], [4.124, 4.166, 23.47], [4.116, 2.909, 21.886], [5.875, 8.122, 23.832], [2.374, 1.501, 22.371], [4.128, 1.674, 18.341], [5.876, 6.748, 22.364], [4.124, 9.415, 23.467], [2.377, 5.316, 23.899], [5.278, 6.997, 15.747], [6.292, 4.306, 14.636], [0.621, 8.156, 21.883], [7.714, 8.287, 19.671], [2.403, 0.555, 18.472], [4.15, 3.148, 19.776], [5.878, 5.314, 23.893], [0.622, 2.907, 21.888], [2.374, 9.474, 19.756], [9.278, 0.523, 18.428], [5.876, 1.499, 22.369], [9.375, 2.871, 23.841], [2.372, 8.123, 23.839], [5.874, 0.063, 23.896], [2.376, 0.065, 23.897], [4.124, 0.384, 22.077], [7.624, 2.906, 21.885], [5.875, 4.274, 19.958], [9.358, 5.389, 17.763], [7.598, 3.236, 19.788], [0.61, 3.146, 19.807], [4.154, 8.39, 19.777], [3.924, 7.142, 18.137], [5.829, 9.552, 19.901], [0.624, 9.412, 23.468], [7.625, 9.411, 23.466], [9.376, 0.061, 23.898], [4.829, 9.628, 15.15], [0.459, 9.565, 17.945], [5.859, 7.052, 20.128], [0.517, 8.293, 19.783], [2.203, 0.866, 16.474], [7.625, 0.382, 22.079], [2.384, 5.631, 18.655], [5.908, 0.508, 18.474], [9.374, 8.12, 23.836], [0.562, 8.231, 16.439], [3.978, 4.497, 18.177], [7.626, 4.165, 23.466], [5.868, 1.744, 20.211], [9.374, 5.314, 23.895], [0.651, 1.696, 18.387], [0.625, 4.163, 23.472], [2.379, 1.757, 20.214], [5.874, 2.874, 23.837], [0.632, 6.925, 18.159], [0.625, 0.38, 22.078], [0.627, 5.629, 22.079], [2.374, 2.873, 23.843], [9.377, 6.748, 22.366], [4.116, 8.159, 21.883], [9.353, 1.796, 20.197], [4.124, 5.633, 22.078], [7.548, 1.804, 18.353], [0.937, 4.321, 17.957], [3.524, 5.408, 13.59], [5.858, 5.776, 18.271], [6.796, 0.116, 14.296], [4.269, 9.653, 17.878], [10.026, 7.314, 13.351], [3.706, 1.305, 15.097], [7.372, 3.869, 13.287], [4.198, 8.365, 16.333], [9.346, 1.301, 16.527], [9.989, 9.887, 12.52], [0.64, 2.623, 16.303], [2.34, 4.286, 20.139], [3.07, 0.277, 13.336], [9.939, 6.561, 15.824], [2.427, 8.003, 15.858], [5.952, 1.238, 16.113], [7.61, 9.776, 18.123], [5.128, 6.7, 13.427], [2.418, 3.174, 14.805], [7.899, 6.909, 18.158], [7.634, 2.751, 16.298], [4.533, 8.612, 12.483]]}, "structure_after_r2SCAN": {"cell_angstrom": [10.5, 10.5, 29.0], "elements": "O O O O Si O O Si Si Si O O Si O O O O Si Si O O O O O Si Si O Si O O O O O Si Si Si O Si Si Si Si O O O O O O Si O O O O O O O O O O Si Si Si O O Si O O Si O O O Si O O O Hf O O Hf O O O Hf O O Hf O Hf Hf O O O O Hf Hf Hf O O O Hf Hf O O O O O O O Hf Hf Hf Hf O O Hf Hf O O O O Hf O O Hf Hf O Hf O Hf O O O Hf O O O O O O Hf O O O O O O Ho Ho O O Ho Nb Nb O O Ho O O O O O O Ho O O Ho O", "tags": "0100101111100111011011101001101010000000011100100110101000010000011011102121121212222122211211122112222222111111122211111211211212121212222212111111111111111111111111", "positions_angstrom": [[6.782, 2.084, 7.34], [9.165, 4.927, 13.392], [2.41, 1.189, 8.138], [6.141, 0.869, 5.101], [4.087, 10.155, 12.138], [6.708, 7.78, 6.369], [7.237, 7.07, 10.236], [9.102, 10.294, 11.21], [9.886, 5.039, 9.571], [9.562, 8.764, 13.547], [2.211, 3.697, 12.12], [4.824, 8.987, 5.222], [7.979, 6.825, 6.787], [6.744, 2.888, 11.564], [5.349, 5.434, 9.803], [0.525, 4.07, 10.202], [10.348, 5.186, 8.022], [2.488, 0.495, 9.637], [8.681, 7.549, 9.708], [9.706, 1.882, 7.743], [3.739, 0.092, 10.585], [7.952, 8.736, 13.673], [9.898, 6.566, 10.155], [5.014, 4.557, 7.538], [6.466, 1.349, 11.279], [10.426, 5.354, 6.407], [1.465, 5.712, 5.955], [2.55, 4.437, 13.523], [1.985, 9.474, 9.246], [2.702, 5.34, 8.233], [6.682, 5.403, 12.034], [10.083, 3.88, 5.85], [7.696, 4.423, 17.57], [9.359, 0.531, 8.577], [7.016, 2.098, 5.728], [4.957, 0.007, 5.829], [5.346, 5.989, 5.279], [6.513, 0.741, 8.197], [1.21, 9.049, 7.861], [5.143, 7.518, 5.889], [9.977, 2.309, 6.196], [8.242, 4.67, 9.862], [8.899, 8.979, 10.335], [9.673, 4.088, 15.981], [9.336, 6.486, 5.912], [7.905, 10.429, 8.216], [5.419, 0.754, 12.42], [2.366, 6.455, 7.106], [0.948, 1.643, 5.862], [7.69, 0.363, 11.769], [6.118, 1.103, 9.723], [7.331, 5.355, 6.976], [10.207, 9.312, 14.914], [8.602, 1.874, 5.388], [1.755, 1.717, 10.443], [1.222, 7.476, 7.651], [6.362, 3.542, 5.327], [3.753, 7.246, 6.752], [2.174, 0.802, 6.542], [6.878, 5.505, 10.416], [5.979, 4.816, 6.257], [10.334, 9.829, 8.136], [5.356, 10.391, 7.426], [4.13, 4.898, 8.854], [1.809, 9.721, 6.513], [7.997, 2.163, 13.824], [1.971, 3.331, 10.581], [3.577, 0.885, 5.721], [9.57, 0.912, 10.136], [3.376, 3.736, 9.793], [10.259, 5.95, 14.05], [8.545, 7.534, 8.107], [7.856, 5.741, 21.721], [9.646, 7.159, 19.93], [2.604, 6.86, 22.018], [2.589, 7.067, 19.883], [1.196, 5.231, 14.002], [9.606, 1.608, 22.019], [9.626, 9.633, 19.587], [7.854, 8.267, 21.529], [9.629, 4.397, 19.257], [4.354, 4.276, 23.118], [4.346, 3.02, 21.535], [6.105, 8.232, 23.481], [2.604, 1.611, 22.019], [4.342, 1.767, 17.981], [6.107, 6.858, 22.013], [4.354, 9.525, 23.116], [2.607, 5.426, 23.548], [5.461, 7.064, 15.455], [6.622, 4.299, 14.558], [0.852, 8.266, 21.532], [7.932, 8.38, 19.316], [2.626, 0.632, 18.156], [4.381, 3.239, 19.426], [6.108, 5.424, 23.542], [0.853, 3.017, 21.537], [2.61, 9.57, 19.447], [9.516, 0.605, 18.106], [6.106, 1.609, 22.018], [9.606, 2.981, 23.49], [2.602, 8.233, 23.487], [6.105, 0.173, 23.544], [2.606, 0.175, 23.546], [4.354, 0.494, 21.726], [7.854, 3.016, 21.534], [6.098, 4.384, 19.613], [9.557, 5.456, 17.444], [7.819, 3.336, 19.457], [0.839, 3.24, 19.466], [4.389, 8.485, 19.442], [4.141, 7.235, 17.788], [6.054, 9.645, 19.534], [0.855, 9.522, 23.117], [7.856, 9.521, 23.115], [9.606, 0.171, 23.546], [5.046, 9.682, 14.866], [0.723, 9.64, 17.632], [6.081, 7.142, 19.768], [0.748, 8.382, 19.455], [2.397, 0.911, 16.156], [7.856, 0.492, 21.728], [2.607, 5.705, 18.325], [6.139, 0.607, 18.102], [9.604, 8.23, 23.484], [0.762, 8.283, 16.164], [4.207, 4.592, 17.839], [7.857, 4.275, 23.114], [6.086, 1.856, 19.852], [9.604, 5.424, 23.544], [0.884, 1.785, 18.05], [0.856, 4.273, 23.121], [2.609, 1.858, 19.868], [6.104, 2.984, 23.486], [0.86, 7.004, 17.834], [0.856, 0.49, 21.726], [0.857, 5.739, 21.728], [2.604, 2.984, 23.491], [9.607, 6.858, 22.015], [4.346, 8.269, 21.532], [9.601, 1.893, 19.86], [4.354, 5.743, 21.727], [7.802, 1.879, 18.048], [1.164, 4.4, 17.625], [3.763, 5.47, 13.362], [6.085, 5.852, 17.945], [6.987, 0.088, 14.143], [4.459, 9.733, 17.542], [10.198, 7.315, 13.145], [3.919, 1.335, 14.847], [7.583, 3.869, 13.13], [4.356, 8.42, 16.043], [9.591, 1.37, 16.209], [10.026, 9.912, 12.447], [0.867, 2.694, 16.005], [2.57, 4.386, 19.807], [3.079, 0.234, 13.222], [10.108, 6.584, 15.579], [2.6, 8.104, 15.491], [6.209, 1.224, 15.923], [7.852, 9.854, 17.771], [5.33, 6.818, 13.218], [2.726, 3.24, 14.628], [8.108, 6.99, 17.826], [7.89, 2.79, 16.035], [4.645, 8.648, 12.281]]}, "notes_on_the_results": {"known_limit": "Where our DFT code holds a lanthanide's 4f shell in the core, it uses pslibrary's PAW files with an added f projector. That projector was set by agreement with VASP, so a repeat in VASP isn't wholly independent. "}, "run_times": ["melt and quench of 2 cells with the learned potential PET-MAD, 64 runs (166 atoms): 2,017 to 4,886 s each on 4 vCPUs (AMD EPYC, Intel Xeon).", "r²SCAN relaxation in our DFT code, 128 runs (166 atoms): 128 to 1,450 s each on 16 vCPUs (AMD EPYC, Intel Xeon).", "HSE06 single point in our DFT code, 4 runs (166 atoms): 413 to 630 s each on 16 vCPUs (AMD EPYC)."]}